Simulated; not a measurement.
{"formula": "Ba3Ti2O7", "space_group": "Fmm2", "property": "Seebeck coefficient against doping and temperature", "of": {"carriers": "electrons"}, "method": {"name": "Boltzmann equation at a constant relaxation time, on r²SCAN's bands with spin–orbit coupling", "program": "The DFT code and BoltzTraP2 26.3.1", "known_error": "In our only tests with gaps over 1 eV in r²SCAN, on three oxides and TiCoSb, whose gaps reach 2.2 eV, it fell short of all 14 measured coefficients, typically by a third. Our checks add no k-points between the lines that a note describes, so a value can occasionally be off by several times what they show, above all where many bands cross near an edge, as in a supercell."}, "notes": ["Each mass is that of one parabolic band with as many electrons and the same conductivity or Seebeck coefficient.", "While one sign of carrier conducts, the coefficient depends on how the relaxation time changes with energy, and not on its length. The second set of values has scattering in proportion to the density of states, which in doped crystals missed measurements by more, nearly always falling short, and sometimes had the wrong sign.", "The highest power factor is sought among the dopings of 10¹⁷ to 10²¹ per cm³ that give the coefficient the carriers' own sign, and leave the Fermi level within 0.5 eV of the gap.", "Doping only moves the Fermi level in the static crystal's bands, which is crude at 10²¹ per cm³. Phonon drag and polarons are left out, and whether the crystal can be so doped or so heated isn't calculated.", "The remaining notes are on the crystal's structure and ground state.", "The gap in r²SCAN is typically 20 to 30% too narrow, by our tests."], "caution": "Some of these results are doubtful; see the notes after them.", "values": {"net_doping_per_cm3": [1e+18, 1e+19, 1e+20, 1e+21], "seebeck_coefficient_microvolt_per_K": {"300 K": [-599, -402, -210, -48], "600 K": [-672, -474, -277, -90], "900 K": [-713, -515, -317, -130]}, "seebeck_coefficient_with_scattering_by_density_of_states_microvolt_per_K": {"300 K": [-564, -367, -180, -45], "600 K": [-650, -452, -257, -70], "900 K": [-685, -487, -289, -90]}, "seebeck_coefficient_by_axis_microvolt_per_K": {"a": {"300 K": [-602, -404, -212, -51], "600 K": [-676, -478, -281, -94], "900 K": [-719, -520, -323, -135]}, "b": {"300 K": [-521, -324, -142, -191], "600 K": [-912, -717, -547, -402], "900 K": [-988, -790, -589, -342]}, "c": {"300 K": [-598, -400, -208, -46], "600 K": [-669, -471, -273, -85], "900 K": [-708, -509, -311, -122]}}, "conductivity_over_relaxation_time_1e18_per_ohm_m_s": {"300 K": [0.022, 0.22, 2.2, 22], "600 K": [0.022, 0.22, 2.2, 21], "900 K": [0.021, 0.21, 2.1, 20]}, "conductivity_over_relaxation_time_by_axis_1e18_per_ohm_m_s": {"a": {"300 K": [0.026, 0.26, 2.6, 27], "600 K": [0.026, 0.26, 2.6, 26], "900 K": [0.026, 0.26, 2.6, 25]}, "b": {"300 K": [6.5e-05, 0.00063, 0.0048, 0.03], "600 K": [7.8e-05, 0.00078, 0.0081, 0.24], "900 K": [0.00029, 0.0029, 0.031, 0.65]}, "c": {"300 K": [0.041, 0.41, 4.1, 39], "600 K": [0.04, 0.4, 3.9, 37], "900 K": [0.037, 0.37, 3.7, 34]}}, "fermi_level_above_the_conduction_band_bottom_eV": {"300 K": [-0.12, -0.06, 0.01, 0.17], "600 K": [-0.29, -0.17, -0.04, 0.16], "900 K": [-0.47, -0.29, -0.11, 0.14]}, "conductivity_mass_in_electron_masses": {"300 K": [1.3, 1.3, 1.3, 1.3], "600 K": [1.3, 1.3, 1.3, 1.3], "900 K": [1.3, 1.3, 1.3, 1.4]}, "seebeck_mass_in_electron_masses": {"300 K": [2.3, 2.3, 2.3, 1.6], "600 K": [2.0, 2.0, 2.0, 1.6], "900 K": [1.8, 1.8, 1.8, 1.7]}, "highest_power_factor_over_relaxation_time_1e10_W_per_m_K2_s": {"300 K": 11, "600 K": 22, "900 K": 34}, "doping_at_that_power_factor_per_cm3": {"300 K": 2e+20, "600 K": 4e+20, "900 K": 6e+20}, "seebeck_coefficient_at_that_power_factor_microvolt_per_K": {"300 K": -148, "600 K": -164, "900 K": -164}, "gap_of_these_bands_eV": 2.76}, "structure": {"cell": {"a": 5.697, "b": 21.234, "c": 5.714}, "sites": [["Ba", "4a", 0, 0, 0], ["Ba", "8c", 0, 0.1835, 0.0014], ["Ti", "8c", 0, 0.095, 0.4882], ["O", "4a", 0, 0, 0.5147], ["O", "8c", 0, 0.1861, 0.5142], ["O", "16e", 0.245, 0.0945, 0.2659]], "relaxed_in": "r²SCAN", "starting_structure": "a calculated one from the Materials Project"}, "ground_state": {"method": "r²SCAN", "program": "dft", "energy_above_hull_meV_per_atom": 5, "magnetic_order": "none"}, "notes_on_the_results": {"notes": ["The bands have a gap of 2.76 eV, against a gap of 2.77 eV without spin–orbit coupling.", "Within 0.3 eV of their bottom, the conduction bands have minima at the zone-boundary point k = (0, 1, 0) (one valley) and at the zone-boundary point k = (0, 1, 0) (one valley, 0.04 eV higher). Here k is in the reciprocal axes of the conventional cell. Valleys with a barrier of under 15 meV between them count as one. Where two bands cross, the interpolation can make the crossing look like a valley.", "The sums count the calculated bands' states within 1.2 eV of the band edges, with BoltzTraP2's limit on the Fermi function's argument (fd._FD_XMAX) set to 60. For the second set, our script finds the mean squared velocity at each energy in bins of 0.005 meV, on up to eight randomly shifted k-meshes.", "BoltzTraP2 interpolated the bands from 652 k-points that symmetry leaves distinct, and misses further points near the edges by about 1 meV. The crystal's lattice planes lie up to 10.6 Å apart, so each k-point near a band edge was put on a line of 12 across the zone, at right angles to those planes. As a check, the sums were repeated with lines of half as many, and with a Fourier series that is smoother from one line to the next, each time with other random shifts. That changes the given tables of Seebeck coefficients and conductivities by 4% or less, with a coefficient's size taken as at least 86 μV/K and at most 500.", "The values without an axis are for grains of all orientations side by side. It can conduct under 5% as well along b as it does at best, so the coefficient there is of little use."]}, "run_times": {"this_property": ["r²SCAN+SOC single point with band energies, 3 runs (12 atoms, 64 k-points): from 20 s (bands at 50 k-points) to 65 s (bands at 248 k-points) on 16 vCPUs (AMD EPYC), summing to 1.8 min.", "r²SCAN+SOC single point with band energies, 2 runs (12 atoms, 64 k-points, bands at 180 k-points): 3.5 to 8.8 min each on 4 vCPUs (Intel Xeon).", "BoltzTraP2, band interpolation and Boltzmann transport, 3 runs (12 atoms, 30 bands): from 48 s (350 irreducible k-points) to 54 s (652 irreducible k-points) on 4 vCPUs (AMD EPYC), summing to 2.5 min.", "BoltzTraP2, band interpolation and search for valleys (12 atoms, 30 bands, 298 irreducible k-points): 5 s on 4 vCPUs (AMD EPYC).", "Together these used 88 vCPU-minutes."]}}